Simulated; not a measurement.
{"formula": "C8H8Cu3I3N6S", "space_group": "P-1", "property": "one free layer's structure and bands, and the energy to peel it off the crystal", "method": {"name": "r²SCAN+rVV10, with HSE06 for the gap that is marked so", "program": "dft", "known_error": "In our tests its exfoliation energies lay within the wide scatter of measurements for three crystals and 35% under the one measurement for a fourth, the gaps of 11 monolayers were on average a fifth narrower than tunnelling spectra give on a substrate (which itself narrows them), and the ionisation energies of three dichalcogenides were within 0.15 eV of the usual values on a substrate, so that with the narrow gaps their affinities came out 0.4 to 0.6 eV too large, while wide-gap BN's ionisation energy was 1.5 eV too small. Those tests were all without HSE06."}, "notes": ["Here k is in the reciprocal vectors of the layer's cell.", "The layer's other figures leave out spin–orbit coupling.", "The shortest contact between the crystal's layers is N–H.", "The layer was relaxed with about 14 Å of vacuum between its images, keeping its symmetry, and wasn't tested for distortions or unstable vibrations. Its cell is converged to about 0.3% by its stress, with any steps made between relaxations in fixed cells.", "The space group and the ground state are the bulk crystal's, as are the sizes of the errors in the later notes, though their warnings about the method hold for the layer too.", "The remaining notes are on the crystal's structure and ground state.", "r²SCAN binds monovalent Cu in halides too weakly against divalent Cu and the metal, by 0.3 to 0.5 eV for each Cu atom in our tests against measurement. So it makes the real CuCl, CuBr and CuI unstable, and halides with less Cu too stable.", "r²SCAN+rVV10 puts Cu's and Ag's filled d levels too high, so such a compound's gap is typically 0.6 to 1.1 eV too narrow, and can close."], "caution": "Some of these results are doubtful; see the notes after them.", "structure": {"free_layer": {"layer_group_in_its_standard_setting": "p-1", "cell": {"a": 7.049, "b": 10.709, "gamma": 101.46}, "columns": ["element", "x", "y", "height_Å"], "atoms": [["Cu", 0.3523, 0.5179, -0.77], ["Cu", 0.9265, 0.7249, -0.652], ["Cu", 0.7699, 0.3042, -0.629], ["Cu", 0.2301, 0.6958, 0.629], ["Cu", 0.0735, 0.2751, 0.652], ["Cu", 0.6477, 0.4821, 0.77], ["C", 0.395, 0.9814, -5.751], ["C", 0.0799, 0.0796, -5.389], ["C", 0.5393, 0.1008, -5.361], ["C", 0.6714, 0.0074, -3.335], ["C", 0.5736, 0.1868, -3.013], ["C", 0.7891, 0.8347, -2.995], ["C", 0.6921, 0.0438, -2.003], ["C", 0.7575, 0.959, -1.12], ["C", 0.2425, 0.041, 1.12], ["C", 0.3079, 0.9562, 2.003], ["C", 0.2109, 0.1652, 2.995], ["C", 0.4264, 0.8132, 3.013], ["C", 0.3286, 0.9926, 3.335], ["C", 0.4607, 0.8992, 5.361], ["C", 0.9201, 0.9204, 5.389], ["C", 0.605, 0.0186, 5.751], ["N", 0.0158, 0.1648, -5.776], ["N", 0.5933, 0.0995, -3.963], ["N", 0.7182, 0.9042, -3.889], ["N", 0.6333, 0.1584, -1.82], ["N", 0.811, 0.8551, -1.67], ["N", 0.2327, 0.0244, -0.197], ["N", 0.7673, 0.9756, 0.197], ["N", 0.189, 0.1449, 1.67], ["N", 0.3667, 0.8416, 1.82], ["N", 0.2818, 0.0958, 3.889], ["N", 0.4067, 0.9005, 3.963], ["N", 0.9842, 0.8352, 5.776], ["H", 0.3614, 0.9827, -6.812], ["H", 0.6698, 0.1078, -5.969], ["H", 0.4532, 0.8966, -5.53], ["H", 0.48, 0.1861, -5.529], ["H", 0.836, 0.7506, -3.362], ["H", 0.5185, 0.2713, -3.243], ["H", 0.1986, 0.0939, -0.785], ["H", 0.2722, 0.9476, -0.62], ["H", 0.7278, 0.0524, 0.62], ["H", 0.8014, 0.9061, 0.785], ["H", 0.4815, 0.7287, 3.243], ["H", 0.164, 0.2494, 3.362], ["H", 0.52, 0.8139, 5.529], ["H", 0.5468, 0.1034, 5.53], ["H", 0.3302, 0.8922, 5.969], ["H", 0.6386, 0.0173, 6.812], ["S", 0.1686, 0.956, -4.806], ["S", 0.8314, 0.044, 4.806], ["I", 0.2581, 0.7211, -1.919], ["I", 0.1244, 0.3119, -1.857], ["I", 0.6935, 0.5104, -1.803], ["I", 0.3065, 0.4896, 1.803], ["I", 0.8756, 0.6881, 1.857], ["I", 0.7419, 0.2789, 1.919]], "relaxed_in": "r²SCAN+rVV10"}, "bulk_crystal": {"cell": {"a": 7.045, "b": 10.716, "c": 12.272, "alpha": 113.8, "beta": 99.42, "gamma": 102.15}, "sites": [["Cu", "2i", 0.0947, 0.307, 0.06], ["Cu", "2i", 0.2617, 0.734, 0.0654], ["Cu", "2i", 0.3207, 0.4835, 0.9298], ["C", "2i", 0.1324, 0.2077, 0.5029], ["C", "2i", 0.1723, 0.6849, 0.4538], ["C", "2i", 0.2863, 0.1008, 0.1078], ["C", "2i", 0.3241, 0.8295, 0.4952], ["C", "2i", 0.3246, 0.3147, 0.2805], ["C", "2i", 0.388, 0.0609, 0.191], ["C", "2i", 0.447, 0.0286, 0.7133], ["C", "2i", 0.4601, 0.1623, 0.3148], ["N", "2i", 0.2098, 0.1332, 0.5273], ["N", "2i", 0.2272, 0.0204, 0.9856], ["N", "2i", 0.251, 0.2294, 0.1573], ["N", "2i", 0.4333, 0.8965, 0.6258], ["N", "2i", 0.4446, 0.94, 0.1751], ["N", "2i", 0.4322, 0.291, 0.3647], ["H", "2i", 0.0967, 0.6372, 0.3551], ["H", "2i", 0.1709, 0.0605, 0.93], ["H", "2i", 0.2455, 0.6124, 0.4723], ["H", "2i", 0.2519, 0.9038, 0.4798], ["H", "2i", 0.256, 0.9258, 0.9475], ["H", "2i", 0.2909, 0.4155, 0.3131], ["H", "2i", 0.3775, 0.0985, 0.6898], ["H", "2i", 0.4331, 0.813, 0.4408], ["S", "2i", 0.0207, 0.312, 0.4628], ["I", "2i", 0.0482, 0.2227, 0.8272], ["I", "2i", 0.1962, 0.6391, 0.8298], ["I", "2i", 0.3829, 0.5788, 0.1678]], "relaxed_in": "r²SCAN+rVV10", "starting_structure": "a measured one from the Crystallography Open Database"}}, "values": {"exfoliation_energy_meV_per_Å2": 20.2, "exfoliation_energy_meV_per_atom": 26, "layer_band_gap_eV": 2.14, "layer_gap_is_direct": null, "layer_least_direct_gap_eV": 2.16, "layer_least_direct_gap_at": "Γ", "layer_band_gap_hse06_eV": 3.21, "layer_band_gap_with_spin_orbit_eV": 2.07, "layer_ionisation_energy_eV": 4.09, "layer_electron_affinity_eV": 1.94, "layer_magnetic_order": "none", "layer_thickness_between_outermost_nuclei_Å": 13.62, "layer_strain_when_freed_percent": {"least": -0.5, "greatest": 0.8}, "layer_spacing_in_the_crystal_Å": 10.79, "shortest_contact_between_layers_Å": 2.35}, "ground_state": {"method": "r²SCAN+rVV10", "program": "dft", "energy_above_hull_meV_per_atom": 205, "magnetic_order": "none"}, "notes_on_the_results": {"notes": ["The layer's gap comes out indirect, with its valence top at Γ and its conduction bottom at a point near k = (0.37, −0.17), but by under 0.1 eV, too little for the method to settle.", "In HSE06, by the DFT code, at the same positions and without spin–orbit coupling, the layer's gap is 3.21 eV, direct or nearly so. The crystal's gap in HSE06 is 3.30 eV.", "In the DFT code's r²SCAN+rVV10, the layer's gap is 2.07 eV with spin–orbit coupling and 2.14 eV without."]}, "run_times": {"this_property": ["r²SCAN+rVV10 single point, 12 runs (58 atoms): from 15 s to 23 s (both of those: 36 k-points) on 16 vCPUs (AMD EPYC), summing to 3.6 min.", "r²SCAN+rVV10 relaxation in a fixed cell, 6 runs (58 atoms): from 60 s (12 k-points, cell with vacuum, 10 steps) to 79 s (12 k-points, cell with vacuum, 12 steps) on 16 vCPUs, summing to 7.1 min.", "r²SCAN+rVV10 single point with band energies, 4 runs (58 atoms, cell with vacuum): from 41 s (8 k-points, bands at 29 k-points) to 90 s (12 k-points, bands at 46 k-points) on 16 vCPUs (AMD EPYC), summing to 4.5 min.", "HSE06 single point with band energies, 2 runs (58 atoms): 45 s (6 k-points, bands at 1 k-point, cell with vacuum) and 67 s (12 k-points, bands at 3 k-points) on 32 vCPUs.", "r²SCAN+rVV10+SOC single point with band energies (58 atoms, 6 k-points, bands at 14 k-points, cell with vacuum): 91 s on 16 vCPUs (AMD EPYC).", "Together these used 5.4 vCPU-hours."]}}